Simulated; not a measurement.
{"formula": "La2PdPtAu", "space_group": "P2_1/m", "property": "electric field gradients and quadrupole couplings", "method": {"name": "r²SCAN", "program": "our DFT code", "known_error": "These runs use's own PAW data, which differ from the ground state's."}, "notes": ["The gradients are for atoms at rest. Vzz is the tensor's principal value of largest size. A coupling is the size of eQVzz/h, for the isotope's tabulated quadrupole moment Q (Stone, IAEA, INDC(NDS)-0833, 2021). A site's number counts its element's sites in the structure's order.", "Spin–orbit coupling is left out, which can move the gradients at and beside Pt and Au. In our tests it moved some heavy elements' by next to nothing, and Bi's in Bi₂Se₃ by over half.", "We haven't compared a gradient at Pt with measurement, so the known error doesn't cover it."], "caution": "Some of these results are doubtful; see the notes after them.", "values": {"sites": {"La1": {"Vzz_1e21_V_per_m2": 7.31, "asymmetry": 0.6, "isotope": "139La", "quadrupole_coupling_size_MHz": 36.4, "highest_NQR_line_MHz": 7.51}, "La2": {"Vzz_1e21_V_per_m2": 8.77, "asymmetry": 0.33, "isotope": "139La", "quadrupole_coupling_size_MHz": 43.7, "highest_NQR_line_MHz": 9.26}, "Pd": {"Vzz_1e21_V_per_m2": 5.61, "asymmetry": 0.6, "isotope": "105Pd", "quadrupole_coupling_size_MHz": 89.5, "highest_NQR_line_MHz": 25.3}, "Pt": {"Vzz_1e21_V_per_m2": 33.8, "asymmetry": 0.63}, "Au": {"Vzz_1e21_V_per_m2": -22.5, "asymmetry": 0.44, "Vzz_axis": "at 52° to its shortest bond (to Pd)", "isotope": "197Au", "quadrupole_coupling_size_MHz": 297, "highest_NQR_line_MHz": 153}}}, "structure": {"cell": {"a": 7.399, "b": 4.539, "c": 7.544, "beta": 107.71}, "sites": [["La", "2e", 0.1567, 0.25, 0.3575], ["La", "2e", 0.2949, 0.25, 0.9401], ["Pd", "2e", 0.5406, 0.25, 0.6462], ["Pt", "2e", 0.8837, 0.25, 0.9212], ["Au", "2e", 0.6897, 0.25, 0.3365]], "relaxed_in": "r²SCAN", "starting_structure": "a calculated one from the Alexandria database"}, "ground_state": {"method": "r²SCAN", "program": "our DFT code", "energy_above_hull_meV_per_atom": 99, "magnetic_order": "none"}, "notes_on_the_results": {"notes": ["By Löwdin's projections in our DFT code, Au's d orbitals hold 9.62 electrons, and dxy + dx²−y² − (dxz + dyz)/2 − dz² is −0.02, with z along the axis of Vzz. These counts move charge from anions to cations, so they compare only between sites with like neighbours, and to about 0.03 electron. A positive imbalance makes Vzz more positive, but uneven p orbitals, which aren't counted, often outweigh it.", "The gradient at Pd and Pt is what is left of large parts that cancel. In our repeats of gradients over 0.3 × 10²¹ V/m² that passed our other checks, our DFT code's and VASP's sizes differed by over a quarter at 3 of 36 sites of Pd.", "The gradient at Au is less sure than the known error says. Those of linear gold(I) were 11 to 38% too small, and those of square-planar gold(III) up to 1.9 mm/s off, most of all where the measured one is near zero.", "At La1, La2, Pd and Pt, a coarser mesh of k-points may change the gradient by up to a quarter, or by 0.04 × 10²¹ V/m² where it is small."]}, "run_times": {"this_property": ["Our DFT code, r²SCAN single point with electric field gradients (10 atoms, 1,584 k-points): 34 s on 16 vCPUs (AMD EPYC).", "Our DFT code, r²SCAN single point with electric field gradients on a coarser k-mesh as a check (10 atoms, 864 k-points): 11 min on 4 vCPUs (Intel Xeon).", "Our DFT code, r²SCAN single point (10 atoms, 378 k-points): 16 s on 16 vCPUs (AMD EPYC).", "Together these used 59 vCPU-minutes."]}}